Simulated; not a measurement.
{"formula": "LiPtF6", "space_group": "R-3", "property": "magnetic ground state among collinear orders", "method": {"name": "r²SCAN", "program": "dft", "known_error": "On oxides and halides that come out as metals without a U in our tests, it told rightly whether a magnet has a net moment or is an antiferromagnet in 25 of 44, and gave moments to 32 of 38 that have no magnetic order. Its competing phases and elements may have used one too. Put on one zero, their energies agreed within 0.13 meV per atom in nine of ten, but about one magnetic run in fifty ended in another state."}, "notes": ["The moments are spins alone, and a site's is that within a sphere whose radius is about 0.4 of its atom's shortest bond.", "The values with spin–orbit coupling rest on a further run, with no atom moved and the spins started along c. All the others leave it out.", "The ground state's two gaps alone don't show whether spin–orbit coupling has inverted the bands.", "Without a U, r²SCAN can turn an insulating oxide or halide with moments into a metal.", "The magnetic orders were compared without spin–orbit coupling, which is strong on Pt, and can change which is lowest.", "r²SCAN can give a metal moments that are too large, or that the real one lacks, and can choose the wrong order."], "caution": "Some of these results are doubtful; see the notes after them.", "values": {"magnetic_order": "ferromagnetic", "kind_of_order_is_decided_in_this_method": true, "net_moment_μB_per_formula_unit": 1.0, "magnetisation_T": 0.12, "site_moments_μB": {"Pt": 0.37, "F": 0.08}, "spin_polarisation_at_fermi_level_percent": -100, "whole_band_gap_of_the_insulating_spin_eV": 3.53, "with_spin_orbit": {"sizes_of_spin_moments_μB": {"Pt": 0.21}, "net_spin_moment_μB_per_formula_unit": 0.52}, "without_it_on_the_same_k_points": {"sizes_of_spin_moments_μB": {"Pt": 0.37}, "net_spin_moment_μB_per_formula_unit": 1.0}, "list_of_orders": [{"order": "parallel spins", "energy_meV_per_magnetic_atom": 0}, {"order": "spins opposed in 2/3 of the Pt–Pt pairs at 4.96 Å and 1/3 at 5.34 Å", "energy_meV_per_magnetic_atom": 5.3}, {"order": "spins opposed in 2/3 of the Pt–Pt pairs at 4.96 Å and 2/3 at 5.34 Å", "energy_meV_per_magnetic_atom": 7.6}, {"order": "spins opposed in 1/3 of the Pt–Pt pairs at 4.96 Å and 5/6 at 5.34 Å", "energy_meV_per_magnetic_atom": 8.6}]}, "structure": {"cell": {"a": 4.962, "c": 13.533}, "sites": [["Li", "3a", 0, 0, 0], ["Pt", "3b", 0, 0, 0.5], ["F", "18f", 0.0128, 0.3665, 0.2483]], "relaxed_in": "r²SCAN", "starting_structure": "a calculated one from the Materials Project"}, "ground_state": {"method": "r²SCAN", "program": "dft", "energy_above_hull_meV_per_atom": 0}, "notes_on_the_results": {"notes": ["By their coarse meshes of k-points, the list's energies can be several meV off.", "The polarisation is averaged over about 0.1 eV, and is negative since it favours the minority spin.", "This is the lowest state found from eight collinear starts. The list's distances and energies, per Pt, are from rougher runs with fewer k-points, on the structure relaxed from parallel spins. With the full k-points, and relaxed only where that promised a gain, the best other state lies 5.2 meV per Pt higher. The list leaves out further states, from +9.7 up.", "The Pt ions lie on a symmetry axis and, by a rough count from the net moment, may have their d level partly filled. Uniform strains that split it led to no clearly lower state, but no run started from a Jahn–Teller distortion that alternates from ion to ion. So r²SCAN could have missed a gap that needs such a distortion, or an order of the orbitals or charges.", "It is a half-metal, with its gap in the majority spin."]}}